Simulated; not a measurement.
{"formula": "RbAlO2", "space_group": "Fd-3m", "property": "phonon spectrum", "method": {"name": "harmonic phonons by finite displacements in r²SCAN", "program": "Our DFT code for the forces and phonopy 4.13 for the interpolation, with our own scripts for the force constants and sums", "known_error": "In our tests of r²SCAN, 11 of 136 crystals with a measured structure had an imaginary mode, and in 7 crystals whose lowest mode was at 20i to 73i cm⁻¹, VASP's lay within 9 cm⁻¹ of it."}, "notes": ["The force constants are from frozen waves at 8 distinct wavevectors, on a superlattice that is at least 22 Å across.", "The LO–TO splitting is from Born charges and ε∞ found by perturbation theory in our DFT code with r²SCAN.", "The optical frequencies at Γ are without the shift of the longitudinal modes.", "The zone's boundary is listed only where a wave doubles the cell.", "The dispersion's lines are in the reciprocal axes of the conventional cell, and run from Γ up to the wave that doubles the primitive cell. A point with * is interpolated, which is least sure for the lowest branches, and can make a real mode imaginary. At ζ = 0 the longitudinal modes have their shift for that direction.", "A negative frequency is an imaginary one.", "The remaining notes are on the crystal's structure and ground state.", "A real form can lie above another if it is made at high pressure or temperature. DFT can also misrank two forms, as r²SCAN puts rutile above anatase, and hcp Co above bcc.", "The gap in r²SCAN is typically 20 to 30% too narrow, by our tests."], "caution": "Some of these results are doubtful; see the notes after them.", "structure": {"origin_choice": 2, "cell": {"a": 8.024}, "sites": [["Rb", "8a", 0.125, 0.125, 0.125], ["Al", "8b", 0.375, 0.375, 0.375], ["O", "16d", 0.5, 0.5, 0.5]], "relaxed_in": "r²SCAN", "starting_structure": "a calculated one from the Materials Project"}, "values": {"has_imaginary_modes": true, "most_imaginary_frequency_cm-1": -132, "most_imaginary_at": "Γ", "highest_frequency_cm-1": 995, "optical_frequencies_at_gamma_cm-1": [-132, -132, -132, 60, 60, 60, 87, 87, 87, 301, 301, 389, 389, 389, 595, 595, 595, 921, 921, 921, 953], "highest_longitudinal_frequency_at_gamma_cm-1": 995, "frequencies_at_zone_boundary_cm-1": {"L": [-132, -68, -68, 33, 33, 45, 87, 87, 103, 228, 228, 240, 240, 293, 367, 367, 376, 566, 600, 600, 921, 921, 982, 983], "X": [-99, -99, 27, 27, 72, 72, 87, 87, 203, 203, 249, 249, 284, 284, 315, 315, 482, 482, 604, 604, 920, 920, 990, 990]}, "dispersion_cm-1": {"(ζ, 0, 0)": {"ζ = 0": [-132, -132, -132, 0, 0, 0, 60, 60, 87, 87, 87, 127, 301, 301, 389, 389, 451, 595, 595, 595, 921, 921, 953, 995], "ζ = 1/4*": [-122, -122, -112, 35, 35, 53, 78, 78, 85, 90, 90, 143, 295, 301, 383, 383, 451, 584, 596, 596, 921, 921, 958, 995], "ζ = 1/2": [-107, -107, 28, 33, 33, 71, 79, 88, 88, 148, 148, 193, 278, 301, 364, 364, 454, 555, 600, 600, 921, 921, 969, 995], "ζ = 3/4*": [-100, -100, 28, 28, 72, 74, 88, 88, 141, 214, 214, 247, 248, 298, 336, 336, 462, 516, 604, 604, 920, 920, 981, 994], "ζ = 1": [-99, -99, 27, 27, 72, 72, 87, 87, 203, 203, 249, 249, 284, 284, 315, 315, 482, 482, 604, 604, 920, 920, 990, 990]}, "(ζ, ζ, 0)": {"ζ = 0": [-132, -132, -132, 0, 0, 0, 60, 60, 87, 87, 87, 127, 301, 301, 389, 389, 451, 595, 595, 595, 921, 921, 953, 995], "ζ = 1/4*": [-124, -104, -82, 28, 36, 65, 74, 82, 86, 95, 98, 176, 291, 298, 379, 382, 439, 575, 596, 603, 921, 921, 962, 993], "ζ = 1/2": [-109, 27, 32, 56, 77, 78, 87, 91, 122, 133, 170, 243, 280, 287, 358, 362, 423, 533, 600, 616, 921, 921, 978, 990], "ζ = 3/4*": [-102, 24, 29, 61, 71, 87, 94, 114, 166, 176, 204, 243, 268, 310, 333, 340, 447, 495, 602, 616, 920, 921, 988, 989], "ζ = 1": [-99, -99, 27, 27, 72, 72, 87, 87, 203, 203, 249, 249, 284, 284, 315, 315, 482, 482, 604, 604, 920, 920, 990, 990]}, "(ζ, ζ, ζ)": {"ζ = 0": [-132, -132, -132, 0, 0, 0, 60, 60, 87, 87, 87, 127, 301, 301, 389, 389, 451, 595, 595, 595, 921, 921, 953, 995], "ζ = 1/8*": [-132, -117, -117, 28, 28, 56, 67, 67, 85, 87, 87, 144, 299, 299, 386, 386, 444, 591, 595, 595, 921, 921, 957, 994], "ζ = 1/4": [-132, -87, -87, 37, 37, 58, 87, 87, 97, 117, 117, 198, 290, 290, 378, 378, 427, 579, 597, 597, 921, 921, 965, 992], "ζ = 3/8*": [-132, -72, -72, 35, 35, 48, 87, 87, 102, 182, 182, 259, 270, 270, 370, 370, 399, 569, 599, 599, 921, 921, 974, 989], "ζ = 1/2": [-132, -68, -68, 33, 33, 45, 87, 87, 103, 228, 228, 240, 240, 293, 367, 367, 376, 566, 600, 600, 921, 921, 982, 983]}}, "density_of_states": {"bin_width_cm-1": 50, "percent_of_modes": [9, 17, 5, 5, 6, 8, 4, 5, 3, 1, 2, 3, 7, 0, 0, 0, 0, 0, 8, 8], "percent_imaginary": 7.7}, "mean_frequency_cm-1": null, "zero_point_energy_meV_per_atom": null, "vibrational_entropy_J_per_K_mol_atoms": null, "isochoric_heat_capacity_J_per_K_mol_atoms": null}, "ground_state": {"method": "r²SCAN", "program": "our DFT code", "energy_above_hull_meV_per_atom": 22, "magnetic_order": "none"}, "notes_on_the_results": {"notes": ["There are imaginary modes at 7 of the 8 wavevectors that were calculated. The lowest calculated mode is 132i cm⁻¹ at Γ. It has 100% of its kinetic energy on O. O moves furthest. So the crystal would distort at 0 K, unless zero-point motion prevents it. Heat can make such a structure stable, which harmonic phonons can't show.", "The sums over the modes don't count as values, since they need every mode to be real. With every imaginary mode, which is 7.7% of all, taken as a real one of the same size, the sums over the zone give a mean frequency of 354 cm⁻¹, a zero-point energy of 65.8 meV per atom, and at 298 K an entropy of 28.2 and a heat capacity of 18.9 J/(K·mol of atoms). The lowest gap in the spectrum runs from 618 to 920 cm⁻¹.", "The remaining notes are on the crystal's structure and ground state.", "The crystal lies 22 meV per atom above another structure of this formula, one from OQMD in space group Pbca."]}, "run_times": {"this_property": ["Our DFT code, r²SCAN single point, 31 runs: from 4 s (8 atoms, 4×4×4 k-mesh) to 29 s (32 atoms, 16 k-points) on 4 vCPUs (AMD EPYC), summing to 9.0 min.", "Our DFT code, r²SCAN DFPT permittivity and Born charges with their ground state (8 atoms, 4×4×4 k-mesh, further k-points of its own for the field's response): 9 s on 4 vCPUs (Intel Xeon 6975P-C).", "phonopy, phonon spectrum and thermal properties from given force constants (8 atoms): 3 s on 4 vCPUs (Intel Xeon).", "phonopy, phonon density of states from given force constants (8 atoms): 5 s on 4 vCPUs (Intel Xeon).", "phonopy, phonon dispersion from given force constants (8 atoms): 3 s on 4 vCPUs (Intel Xeon).", "Together these used 37 vCPU-minutes."]}}